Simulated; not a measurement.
{"series": "Core levels after adsorption of the compounds M(NMe2)4 on bare β-Si₃N₄(0001)", "what_changes": "the central atom M", "about": "These values are gathered from the members' own records, and the series may have further members that aren't given here. A pair of members is compared in the methods that have both. The methods disagree on it if two put it in opposite orders, each by more than any stated margin, and it's otherwise too close to tell if one is within that margin. Signs are counted likewise. A percentage is null where the mean size is within the margin. Agreement between methods doesn't show that they're right.", "quantities": [{"quantity": "shift of the named atom's line from the free molecule's, in eV", "methods_and_checks": ["Plane-wave PAW DFT in VASP 6.6.1, as the difference of total energies with and without a core hole, corrected on a surface for the hole's periodic images. Each functional takes the same structure, which r²SCAN+rVV10 in our DFT code relaxed, mostly from a learned potential's proposal. Each element's binding energies are tied to one measured line, so the functionals' agreement on their size shows little, and it's their changes between members that test them. The runs have a frozen core, and on our test molecules r²SCAN's 2p shifts of Al, Si, P and S were on average 6 to 7% larger than all-electron PySCF's, by up to 0.6 eV, and some metals' were off by as large a share or more. A small shift whose initial- and final-state parts nearly cancel can be off by a larger one. A member with unlike atoms of an element gives the sort that its note names. Unless the quantity names an element, that atom can be of another element from one member to the next, as the one that binds comes first. Outside metals each face has its own zero, its vacuum level, so a change of binding energy between faces includes that of their potentials, and spectra wouldn't show it as it stands. Members can differ in their site and coverage, and their own records have the known errors."], "members": [{"member": "Ti(NMe2)4", "note": "2p3/2 of Ti in Ti(NMe2)4, bonded to 4 N, and to N of the surface; counted from free Ti(NMe2)4's Ti bonded to 4 N; its own record has a doubt; its sort is unchecked against measurements. Its energy was slow to settle, probably as electrons drifted into a level that the hole pulls down, so every functional's value may include some or all of that transfer.", "r²SCAN": 2.04, "HSE06": 2.31, "PBEsol": 2.03}, {"member": "Zr(NMe2)4", "note": "3d5/2 of Zr in Zr(NMe2)4, bonded to 4 N, and to 3 N of the surface; counted from free Zr(NMe2)4's Zr bonded to 4 N; its own record has a doubt; its sort is unchecked against measurements", "r²SCAN": 1.87, "HSE06": 1.91, "PBEsol": 1.79}, {"member": "Sn(NMe2)4", "note": "3d5/2 of Sn in Sn(NMe2)4, bonded to 4 N, and to N of the surface; counted from free Sn(NMe2)4's Sn bonded to 4 N; its own record has a doubt; its sort is unchecked against measurements. Its energy was slow to settle, probably as electrons drifted into a level that the hole pulls down, so every functional's value may include some or all of that transfer.", "HSE06": 1.28, "PBEsol": 1.12}, {"member": "Hf(NMe2)4", "note": "4f7/2 of Hf in Hf(NMe2)4, bonded to 4 N, and to 3 N of the surface; counted from free Hf(NMe2)4's Hf bonded to 4 N; its own record has a doubt; its sort is unchecked against measurements. Its energy was slow to settle, probably as electrons drifted into a level that the hole pulls down, so every functional's value may include some or all of that transfer.", "r²SCAN": 1.91, "HSE06": 1.94, "PBEsol": 1.82}]}, {"quantity": "N 1s binding energy from the clean face's vacuum level, in eV", "methods_and_checks": ["Plane-wave PAW DFT in VASP 6.6.1, as the difference of total energies with and without a core hole, corrected on a surface for the hole's periodic images. Each functional takes the same structure, which r²SCAN+rVV10 in our DFT code relaxed, mostly from a learned potential's proposal. Each element's binding energies are tied to one measured line, so the functionals' agreement on their size shows little, and it's their changes between members that test them. The runs have a frozen core, and on our test molecules r²SCAN's 2p shifts of Al, Si, P and S were on average 6 to 7% larger than all-electron PySCF's, by up to 0.6 eV, and some metals' were off by as large a share or more. A small shift whose initial- and final-state parts nearly cancel can be off by a larger one. A member with unlike atoms of an element gives the sort that its note names. Unless the quantity names an element, that atom can be of another element from one member to the next, as the one that binds comes first. Outside metals each face has its own zero, its vacuum level, so a change of binding energy between faces includes that of their potentials, and spectra wouldn't show it as it stands. Members can differ in their site and coverage, and their own records have the known errors."], "members": [{"member": "Ti(NMe2)4", "note": "1s of N in Ti(NMe2)4, bonded to 2 C and Ti, and to Si of the surface; its sort is unchecked against measurements", "r²SCAN": 405.29, "HSE06": 405.42, "PBEsol": 405.4}, {"member": "Zr(NMe2)4", "note": "1s of N in Zr(NMe2)4, bonded to 2 C and Zr, and to Si of the surface; its own record has a doubt; its sort is unchecked against measurements", "r²SCAN": 404.64, "HSE06": 404.7, "PBEsol": 404.78}, {"member": "Sn(NMe2)4", "note": "1s of N in Sn(NMe2)4, bonded to 2 C and Sn, and to Si of the surface; its own record has a doubt; its sort is unchecked against measurements", "r²SCAN": 405.04, "HSE06": 405.09, "PBEsol": 405.16}, {"member": "Hf(NMe2)4", "note": "1s of N in Hf(NMe2)4, bonded to 2 C and Hf, and to Si of the surface; its own record has a doubt; its sort is unchecked against measurements", "r²SCAN": 404.65, "HSE06": 404.71, "PBEsol": 404.8}], "agreement": {"margin": 0.1, "all methods": {"on_each_member's_sign": {"agree": 4, "disagree": 0}, "on_each_pair's_order": {"agree": 5, "disagree": 0, "too_close_to_tell": 1}}, "HSE06 against r²SCAN": {"on_each_member's_sign": {"agree": 4, "disagree": 0}, "on_each_pair's_order": {"agree": 5, "disagree": 0, "too_close_to_tell": 1}, "mean_difference": 0.075, "mean_absolute_difference_as_percent_of_the_mean_size": 0.0, "mean_absolute_difference_in_changes_between_members_as_percent_of_their_mean_size": 10.3}, "PBEsol against r²SCAN": {"on_each_member's_sign": {"agree": 4, "disagree": 0}, "on_each_pair's_order": {"agree": 5, "disagree": 0, "too_close_to_tell": 1}, "mean_difference": 0.13, "mean_absolute_difference_as_percent_of_the_mean_size": 0.0, "mean_absolute_difference_in_changes_between_members_as_percent_of_their_mean_size": 6.0}}}, {"quantity": "C 1s binding energy from the clean face's vacuum level, in eV", "methods_and_checks": ["Plane-wave PAW DFT in VASP 6.6.1, as the difference of total energies with and without a core hole, corrected on a surface for the hole's periodic images. Each functional takes the same structure, which r²SCAN+rVV10 in our DFT code relaxed, mostly from a learned potential's proposal. Each element's binding energies are tied to one measured line, so the functionals' agreement on their size shows little, and it's their changes between members that test them. The runs have a frozen core, and on our test molecules r²SCAN's 2p shifts of Al, Si, P and S were on average 6 to 7% larger than all-electron PySCF's, by up to 0.6 eV, and some metals' were off by as large a share or more. A small shift whose initial- and final-state parts nearly cancel can be off by a larger one. A member with unlike atoms of an element gives the sort that its note names. Unless the quantity names an element, that atom can be of another element from one member to the next, as the one that binds comes first. Outside metals each face has its own zero, its vacuum level, so a change of binding energy between faces includes that of their potentials, and spectra wouldn't show it as it stands. Members can differ in their site and coverage, and their own records have the known errors."], "members": [{"member": "Ti(NMe2)4", "note": "1s of C in Ti(NMe2)4, bonded to 3 H and N; the mean of 6 at 291.33 and 2 at 292.60 in r²SCAN; its sort is unchecked against measurements", "r²SCAN": 291.65, "HSE06": 291.72, "PBEsol": 291.58}, {"member": "Zr(NMe2)4", "note": "1s of C in Zr(NMe2)4, bonded to 3 H and N; its own record has a doubt; its sort is unchecked against measurements", "r²SCAN": 291.27, "HSE06": 291.28, "PBEsol": 291.27}, {"member": "Sn(NMe2)4", "note": "1s of C in Sn(NMe2)4, bonded to 3 H and N; the mean of 1 at 290.55 and 7 at 291.53 in r²SCAN; its own record has a doubt; its sort is unchecked against measurements", "r²SCAN": 291.4, "HSE06": 291.43, "PBEsol": 291.36}, {"member": "Hf(NMe2)4", "note": "1s of C in Hf(NMe2)4, bonded to 3 H and N; its own record has a doubt; its sort is unchecked against measurements", "r²SCAN": 291.22, "HSE06": 291.23, "PBEsol": 291.23}], "agreement": {"margin": 0.1, "all methods": {"on_each_member's_sign": {"agree": 4, "disagree": 0}, "on_each_pair's_order": {"agree": 4, "disagree": 0, "too_close_to_tell": 2}}, "HSE06 against r²SCAN": {"on_each_member's_sign": {"agree": 4, "disagree": 0}, "on_each_pair's_order": {"agree": 5, "disagree": 0, "too_close_to_tell": 1}, "mean_difference": 0.03, "mean_absolute_difference_as_percent_of_the_mean_size": 0.0, "mean_absolute_difference_in_changes_between_members_as_percent_of_their_mean_size": 14.1}, "PBEsol against r²SCAN": {"on_each_member's_sign": {"agree": 4, "disagree": 0}, "on_each_pair's_order": {"agree": 4, "disagree": 0, "too_close_to_tell": 2}, "mean_difference": -0.025, "mean_absolute_difference_as_percent_of_the_mean_size": 0.0, "mean_absolute_difference_in_changes_between_members_as_percent_of_their_mean_size": 19.7}}}, {"quantity": "shift from the substrate's own line, of a surface atom that the species has changed, in eV", "methods_and_checks": ["Plane-wave PAW DFT in VASP 6.6.1, as the difference of total energies with and without a core hole, corrected on a surface for the hole's periodic images. Each functional takes the same structure, which r²SCAN+rVV10 in our DFT code relaxed, mostly from a learned potential's proposal. Each element's binding energies are tied to one measured line, so the functionals' agreement on their size shows little, and it's their changes between members that test them. The runs have a frozen core, and on our test molecules r²SCAN's 2p shifts of Al, Si, P and S were on average 6 to 7% larger than all-electron PySCF's, by up to 0.6 eV, and some metals' were off by as large a share or more. A small shift whose initial- and final-state parts nearly cancel can be off by a larger one. A member with unlike atoms of an element gives the sort that its note names. Unless the quantity names an element, that atom can be of another element from one member to the next, as the one that binds comes first. Outside metals each face has its own zero, its vacuum level, so a change of binding energy between faces includes that of their potentials, and spectra wouldn't show it as it stands. Members can differ in their site and coverage, and their own records have the known errors."], "members": [{"member": "Ti(NMe2)4", "note": "2p3/2 of surface Si bonded to 3 N, and to N of the species; its sort is unchecked against measurements", "r²SCAN": -0.02, "HSE06": 0.04, "PBEsol": -0.03}, {"member": "Zr(NMe2)4", "note": "2p3/2 of surface Si bonded to 3 N, and to N of the species; its own record has a doubt; its sort is unchecked against measurements", "r²SCAN": 0.25, "HSE06": 0.28, "PBEsol": 0.23}, {"member": "Sn(NMe2)4", "note": "2p3/2 of surface Si bonded to 3 N, and to N of the species; the mean of 1 at 0.07 and 1 at 0.74 in r²SCAN; its own record has a doubt; its sort is unchecked against measurements", "r²SCAN": 0.4, "HSE06": 0.44, "PBEsol": 0.38}, {"member": "Hf(NMe2)4", "note": "2p3/2 of surface Si bonded to 3 N, and to N of the species; its own record has a doubt; its sort is unchecked against measurements", "r²SCAN": 0.26, "HSE06": 0.29, "PBEsol": 0.24}], "agreement": {"margin": 0.1, "all methods": {"on_each_member's_sign": {"agree": 3, "disagree": 0, "too_close_to_tell": 1}, "on_each_pair's_order": {"agree": 5, "disagree": 0, "too_close_to_tell": 1}}, "HSE06 against r²SCAN": {"on_each_member's_sign": {"agree": 3, "disagree": 0, "too_close_to_tell": 1}, "on_each_pair's_order": {"agree": 5, "disagree": 0, "too_close_to_tell": 1}, "mean_difference": 0.04, "mean_absolute_difference_as_percent_of_the_mean_size": 17.2, "mean_absolute_difference_in_changes_between_members_as_percent_of_their_mean_size": 7.9}, "PBEsol against r²SCAN": {"on_each_member's_sign": {"agree": 3, "disagree": 0, "too_close_to_tell": 1}, "on_each_pair's_order": {"agree": 5, "disagree": 0, "too_close_to_tell": 1}, "mean_difference": -0.0175, "mean_absolute_difference_as_percent_of_the_mean_size": 7.5, "mean_absolute_difference_in_changes_between_members_as_percent_of_their_mean_size": 2.4}}}]}